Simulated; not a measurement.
{"formula": "Li2CeCuCl8", "space_group": "P-1", "property": "magnetic ground state among collinear orders", "method": {"name": "r²SCAN+rVV10", "program": "dft", "known_error": "On insulators without a U in our tests, it told rightly whether a magnet has a net moment or is an antiferromagnet in 124 of 135, missed measured ordered moments by 0.4 μB on average, and gave an order to 9 of 22 that really have none. Its competing phases and elements may have used any of our builds. Put on one zero, their energies agreed within 0.13 meV per atom in nine of ten, but about one magnetic run in fifty ended in another state."}, "notes": ["The moments are spins alone, and a site's is that within a sphere whose radius is about 0.4 of its atom's shortest bond.", "A label such as Cl1 counts that element's sites, in the structure's order.", "r²SCAN binds monovalent Cu in halides too weakly against divalent Cu and the metal, by 0.3 to 0.5 eV for each Cu atom in our tests against measurement. So it makes the real CuCl, CuBr and CuI unstable, and halides with less Cu too stable.", "Without a U, the gap in r²SCAN+rVV10 of a compound with moments on an open d shell can be several times too narrow."], "caution": "Some of these results are doubtful; see the notes after them.", "structure": {"cell": {"a": 5.945, "b": 6.175, "c": 7.502, "alpha": 87.51, "beta": 87.94, "gamma": 84.26}, "sites": [["Li", "2i", 0.4911, 0.4889, 0.7278], ["Ce", "1a", 0, 0, 0], ["Cu", "1b", 0, 0, 0.5], ["Cl", "2i", 0.2149, 0.1546, 0.2704], ["Cl", "2i", 0.2575, 0.1686, 0.7557], ["Cl", "2i", 0.2681, 0.6424, 0.0052], ["Cl", "2i", 0.2498, 0.6881, 0.5016]], "relaxed_in": "r²SCAN+rVV10", "starting_structure": "a calculated one from the Alexandria database"}, "values": {"magnetic_order": "antiferromagnetic", "kind_of_order_is_decided_in_this_method": true, "net_moment_μB_per_formula_unit": 0.0, "site_moments_μB": {"Cu": [0.58, -0.58], "Cl1": [0.07, -0.07], "Cl4": [0.08, -0.08]}, "list_of_orders": [{"order": "the ground state's order (spins opposed in none of the Cu–Cu pairs at 5.94 Å, all at 6.17 Å and none at 7.50 Å)", "energy_meV_per_magnetic_atom": -5.6}, {"order": "spins opposed in all of the Cu–Cu pairs at 5.94 Å, none at 6.17 Å and none at 7.50 Å", "energy_meV_per_magnetic_atom": -5.6}, {"order": "spins opposed in none of the Cu–Cu pairs at 5.94 Å, all at 6.17 Å and all at 7.50 Å", "energy_meV_per_magnetic_atom": -5.1}, {"order": "spins opposed in all of the Cu–Cu pairs at 5.94 Å, none at 6.17 Å and all at 7.50 Å", "energy_meV_per_magnetic_atom": -5.1}, {"order": "parallel spins", "energy_meV_per_magnetic_atom": 0}]}, "ground_state": {"method": "r²SCAN+rVV10", "program": "dft", "energy_above_hull_meV_per_atom": 64}, "notes_on_the_results": {"notes": ["By their coarse meshes of k-points, the list's energies can be several meV off.", "The crystal's relaxation moved far from the starting structure.", "Spins are parallel out to 5.94 Å, and opposed in all of the Cu–Cu pairs at 6.17 Å and in none at 7.50 Å. The spins form alternating (010) layers, 6.1 Å apart.", "This is the lowest state found from 13 collinear starts. The list's distances and energies, per Cu, are from rougher runs with fewer k-points, on the structure relaxed from parallel spins. With the full k-points, and relaxed only where that promised a gain, this state lies 5.6 meV per Cu below parallel spins. Relaxing this order promised next to no gain, so its structure is the one to which the parallel start relaxed. The list leaves out further states, from +0.1 up."]}}